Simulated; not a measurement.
{"formula": "Mg3Pt4B3", "space_group": "I-43d", "property": "Bader charges", "method": {"name": "r²SCAN, with Bader's analysis of the density", "program": "our DFT code", "known_error": "In our tests on over 100 crystals, our DFT code's and VASP's mean charges of an element differed by 0.01 e in the median, and by about 0.3 e at most, in perchlorates, where our DFT code's match a calculation with all the electrons."}, "notes": ["A Bader charge is not an oxidation state: in a salt it's usually smaller, and in an alloy it also counts how the atoms share the space.", "Our own script averages the atoms' charges, and gives any maximum of the density on a bond between two like atoms of a non-metal or metalloid to those atoms.", "Electrons between the atoms, as in an electride, count as an atom's unless the density has a maximum there.", "The values leave out spin–orbit coupling."], "values": {"mean_charges_e": {"Mg": 1.67, "Pt": -1.13, "B": -0.16}, "mean_basin_volumes_Å3": {"Mg": 4.9, "Pt": 21.8, "B": 9.0}}, "structure": {"cell": {"a": 8.017}, "sites": [["Mg", "12a", 0.375, 0, 0.25], ["Pt", "16c", 0.0779, 0.0779, 0.0779], ["B", "12b", 0.875, 0, 0.25]], "relaxed_in": "r²SCAN", "starting_structure": "a calculated one from the Open Quantum Materials Database"}, "ground_state": {"method": "r²SCAN", "program": "our DFT code", "energy_above_hull_meV_per_atom": 48, "magnetic_order": "none"}, "run_times": {"this_property": ["Our DFT code, r²SCAN single point with Bader charges (20 atoms, 7×7×7 k-mesh): 35 s on 4 vCPUs (AMD EPYC)."]}}